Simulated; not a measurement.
{"formula": "Bi3ReO8", "space_group": "I2_13", "property": "effective masses", "method": {"name": "r²SCAN without spin–orbit coupling or phonons, as the bare bands' conductivity masses, averaged over each edge's carriers at 300 K", "program": "The DFT code and BoltzTraP2 26.3.1"}, "notes": ["The distance to the next band is the least at one k-point, among the states within 0.1 eV of the edge.", "A density-of-states mass gives the effective density of states at 300 K, and can lie under the conductivity mass where a band isn't parabolic.", "Spin–orbit coupling on its heavy atoms can change the masses markedly."], "caution": "Some of these results are doubtful; see the notes after them.", "values": {"electron_mass_mₑ": 30, "electron_density_of_states_mass_mₑ": 18, "effective_density_of_conduction_states_at_300_K_per_cm3": 1.9e+21, "conduction_bottom_at": "Γ", "distance_to_the_next_conduction_band_eV": 0.0, "hole_mass_mₑ": 4.7, "hole_density_of_states_mass_mₑ": 3.7, "effective_density_of_valence_states_at_300_K_per_cm3": 1.8e+20, "valence_top_at": "H", "distance_to_the_next_valence_band_eV": 0.08}, "structure": {"cell": {"a": 11.581}, "sites": [["Bi", "24c", 0.0994, 0.1341, 0.6143], ["Re", "8a", 0.1301, 0.1301, 0.1301], ["O", "8a", 0.2169, 0.2169, 0.2169], ["O", "8a", 0.4703, 0.4703, 0.4703], ["O", "12b", 0.4782, 0, 0.25], ["O", "12b", 0.7181, 0, 0.25], ["O", "24c", 0.0073, 0.3792, 0.1877]], "relaxed_in": "r²SCAN", "starting_structure": "a calculated one from the Materials Project"}, "ground_state": {"method": "r²SCAN", "program": "dft", "energy_above_hull_meV_per_atom": 0, "magnetic_order": "none"}, "notes_on_the_results": {"notes": ["Two bands meet at the conduction bottom, to within 5 meV.", "The interpolation failed our checks on a uniform k-mesh of 64 points, so these masses are from one of 216, with any finer points near the band edges.", "The remaining notes are on the crystal's structure and ground state.", "Without spin–orbit coupling, a wide gap in r²SCAN of an oxide of Bi is typically within about 10% of the measured edge of absorption."], "on_the_method": {"known_error": "We have no test on bands as narrow as its electrons' and holes', whose masses depend strongly on the functional, and whose real carriers often hop as small polarons."}}, "run_times": {"this_property": ["r²SCAN single point with band energies, 10 runs (48 atoms, 3×3×3 k-mesh): from 12 s (bands at 8 k-points) to 8.5 min (bands at 320 k-points) on 16 vCPUs, summing to 29 min.", "BoltzTraP2, band interpolation and Boltzmann transport, 2 runs (48 atoms, 17 bands): 4 s (39 irreducible k-points) and 4 s (146 irreducible k-points) on 4 vCPUs (Intel Xeon).", "Together these used 7.7 vCPU-hours."]}}